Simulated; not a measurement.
{"formula": "BiInSnO6", "space_group": "P4_2nm", "property": "electric field gradients and quadrupole couplings", "method": {"name": "r²SCAN", "program": "dft", "known_error": "In our tests on 74 crystals, 83 quadrupole couplings of various elements lay typically 10% from the measured ones, and within 25% four times in five, though small ones can be far off."}, "notes": ["The gradients are for atoms at rest. Vzz is the tensor's principal value of largest size. A coupling is the size of eQVzz/h, for the isotope's tabulated quadrupole moment Q (Stone, IAEA, INDC(NDS)-0833, 2021, and for Bi arXiv:2503.19488). A site's number counts its element's sites in the structure's order. The gradients are calculated with harder PAW data than usual, which can change the gradients at elements other than Bi by about a tenth.", "Spin–orbit coupling is left out, which can move the gradients at and beside Bi, In and Sn. In our tests it moved some heavy elements' by next to nothing, and Bi's in Bi₂Se₃ by over half.", "The remaining notes are on the crystal's structure and ground state.", "The gap of an oxide of Zn, Cd, In or tetravalent Sn in r²SCAN is often half the real one."], "caution": "Some of these results are doubtful; see the notes after them.", "structure": {"cell": {"a": 4.859, "c": 9.838}, "sites": [["Bi", "2a", 0, 0, 0], ["In", "2a", 0, 0, 0.3329], ["Sn", "2a", 0, 0, 0.666], ["O", "4c", 0.1889, 0.1889, 0.8306], ["O", "4c", 0.1939, 0.1939, 0.5055], ["O", "4c", 0.1991, 0.1991, 0.1628]], "relaxed_in": "r²SCAN", "starting_structure": "a calculated one from the Alexandria database"}, "values": {"sites": {"Bi": {"Vzz_1e21_V_per_m2": -11.7, "asymmetry": 0.97, "Vzz_axis": "along c", "isotope": "209Bi", "quadrupole_coupling_size_MHz": 119, "highest_NQR_line_MHz": 18.2}, "In": {"Vzz_1e21_V_per_m2": 6.64, "asymmetry": 0.29, "isotope": "115In", "quadrupole_coupling_size_MHz": 124, "highest_NQR_line_MHz": 20.5}, "Sn": {"Vzz_1e21_V_per_m2": 5.5, "asymmetry": 0.98}, "O1": {"Vzz_1e21_V_per_m2": -11.1, "asymmetry": 0.61, "isotope": "17O", "quadrupole_coupling_size_MHz": 6.87, "highest_NQR_line_MHz": 1.94}, "O2": {"Vzz_1e21_V_per_m2": -11.3, "asymmetry": 0.8, "isotope": "17O", "quadrupole_coupling_size_MHz": 7.01, "highest_NQR_line_MHz": 1.92}, "O3": {"Vzz_1e21_V_per_m2": -11.6, "asymmetry": 0.73, "isotope": "17O", "quadrupole_coupling_size_MHz": 7.19, "highest_NQR_line_MHz": 1.99}}}, "ground_state": {"method": "r²SCAN", "program": "dft", "energy_above_hull_meV_per_atom": 26, "magnetic_order": "none"}, "notes_on_the_results": {"notes": ["By Löwdin's projections, Bi's p orbital along the axis of Vzz holds 0.54 electrons, and the two across it 0.55 each on average. These counts move charge from anions to cations, so they compare only between sites with like neighbours, and to about 0.03 electron. In our tests an imbalance of under 0.2 electron followed the gradient poorly.", "Where the asymmetry is near 1, Vzz's sign and axis say little."]}, "run_times": {"this_property": ["r²SCAN single point with electric field gradients (18 atoms, 192 k-points, 800 eV cutoff): 60 s on 4 vCPUs (AMD EPYC).", "r²SCAN single point (18 atoms, 192 k-points): 26 s on 4 vCPUs (AMD EPYC).", "Together these used 5.7 vCPU-minutes."]}}